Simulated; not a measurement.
{"formula": "Ca5(BO3)3F", "space_group": "Cm", "property": "an insulator's gap by self-consistent GW, the same whatever the starting functional", "method": {"name": "QSGW, starting from the crystal as relaxed in r²SCAN", "program": "VASP 6.6.1; our DFT code", "as_run": ["QSGW, by VASP on top of our DFT code's G₀W₀, on the structure that r²SCAN relaxed in our DFT code, without spin–orbit coupling or phonons. Starting from HSE06, the levels and orbitals are iterated in both G and the screening."], "by_quantity": ["band gap, least direct gap: QSGW"], "in_general": "Quasiparticle self-consistent GW iterates the levels and orbitals until they reproduce themselves, so it doesn't depend on the starting functional. Its screening lacks the attraction between electrons and holes and is too weak, so its gaps were 0.55 eV wider than measured ones on average over 154 crystals (Großmann and colleagues, 2025). Spin–orbit coupling and phonons, which both narrow gaps, are left out. Our DFT code calculates the first step and VASP the further cycles. Our own scripts extrapolate the first step in plane waves and k-points, add the cycles' change, corrected for their coarse mesh, and interpolate onto denser bands."}, "notes": ["QSGW, by VASP on top of our DFT code's G₀W₀, on the structure that r²SCAN relaxed in our DFT code, without spin–orbit coupling or phonons. Starting from HSE06, the levels and orbitals are iterated in both G and the screening."], "structure": {"cell": {"a": 8.122, "b": 16.041, "c": 3.534, "beta": 100.77}, "sites": [["Ca", "2a", 0, 0, 0], ["Ca", "4b", 0.112, 0.3824, 0.2933], ["Ca", "4b", 0.235, 0.1783, 0.6357], ["B", "2a", 0.3542, 0, 0.6758], ["B", "4b", 0.4194, 0.304, 0.0495], ["O", "2a", 0.1822, 0, 0.5869], ["O", "4b", 0.0569, 0.1453, 0.06], ["O", "4b", 0.2639, 0.3272, 0.8476], ["O", "4b", 0.4321, 0.2282, 0.2368], ["O", "4b", 0.4413, 0.0742, 0.7212], ["F", "2a", 0.7952, 0, 0.3928]], "relaxed_in": "r²SCAN", "starting_structure": "a measured one from the Crystallography Open Database"}, "values": {"band_gap_by_QSGW_in_eV": 9.04, "least_direct_gap_by_QSGW_in_eV": 9.04}, "notes_on_the_results": {"notes": ["Band gap by QSGW: 9.04 eV, direct, at Γ. Other k-points, in another valley or along a flat band, lie so near an edge in energy that whether the gap is direct is too close to tell. Taken at face value, the valence band is 0.03 eV lower at a point near k = (0.33, 0, −0.2) than at Γ. Here k is in the reciprocal axes of the conventional cell.", "Between the two edge states HSE06 gives a gap of 6.04 eV, one step of GW from it gives 7.79 and QSGW gives 9.04."], "on_the_method": {"caveats": ["The numerical error is about ±0.17 eV, its largest part from the cycles' k-mesh."], "uncertainty_of_the_calculation": {"band gap": "0.17 eV"}}}, "run_times": {"this_calculation": ["Our DFT code, G₀W₀@HSE06 quasiparticle energies with their ground state, 2 runs (18 atoms, 574 bands, 100 eV screening cutoff): 28 s (16 k-points) and 63 s (24 k-points) on 16 vCPUs (AMD EPYC).", "Our DFT code, G₀W₀@r²SCAN quasiparticle energies with their ground state, 3 runs (18 atoms, 3 k-points): from 8 s (574 bands, 100 eV screening cutoff) to 39 s (1,148 bands, 165 eV screening cutoff) on 4 vCPUs (AMD EPYC), summing to 65 s.", "Our DFT code, G₀W₀@r²SCAN quasiparticle energies with their ground state (18 atoms, 3 k-points, 2,213 bands, 260 eV screening cutoff): 49 s on 16 vCPUs (AMD EPYC).", "Our DFT code, r²SCAN single point with band energies, 2 runs (18 atoms, 48 k-points): 13 s (bands at 10 k-points) and 16 s (bands at 2 k-points) on 4 vCPUs."]}}